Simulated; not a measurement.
{"material": "amorphous Si₂₁Ge₁₂Te₃₈Se₂₉", "nominal_atomic_percent": {"Ge": 12.0, "Se": 29.0, "Si": 21.0, "Te": 38.0}, "how_its_cells_were_made": "A learned potential (a NEP) cooled 6 melts of about 100 atoms (starting temperature 1200 K) at 0.7 K/ps, under 0.3 GPa, and another, PET-MAD, annealed them. VASP, in r²SCAN+rVV10 without spin, then relaxed each glass's atoms and volume at 0 K. The melts were cooled under a load, which was chosen to bring six trial glasses near their measured densities. So fast a quench leaves more disorder than a real glass has, and the composition may really crystallise or unmix.", "cell": "Number 1 of 6. One cell's values scatter about the glass's.", "atoms_in_the_cell": {"Ge": 12, "Se": 29, "Si": 21, "Te": 38}, "structure": {"method": "A learned potential's quench, last relaxed in r²SCAN+rVV10 by our DFT code.", "cubic_cell_side_angstrom": 14.982, "positions_angstrom": {"Ge": [[6.74, 6.93, 14.13], [2.75, 6.71, 5.34], [7.56, 8.26, 2.7], [10.54, 0.11, 9.16], [9.01, 1.04, 14.57], [7.97, 5.68, 6.65], [4.71, 5.28, 8.81], [7.48, 5.47, 10.76], [0.85, 12.32, 7.3], [5.15, 1.62, 14.4], [8.97, 11.99, 8.81], [13.0, 13.54, 4.87]], "Se": [[6.65, 14.63, 7.07], [12.81, 7.92, 11.51], [8.55, 14.03, 9.99], [5.17, 14.0, 3.92], [3.78, 11.84, 12.96], [3.15, 0.29, 6.93], [4.5, 13.37, 9.65], [12.87, 11.22, 13.16], [6.37, 11.35, 0.99], [13.55, 13.52, 7.46], [2.27, 1.65, 3.45], [13.9, 4.94, 9.74], [2.94, 10.95, 1.66], [12.54, 8.08, 0.1], [12.35, 13.35, 1.27], [11.77, 4.37, 12.44], [3.4, 10.04, 9.65], [4.16, 14.64, 0.42], [0.77, 5.66, 6.13], [14.46, 10.58, 2.36], [5.45, 2.66, 5.23], [12.82, 7.72, 3.82], [4.53, 11.45, 6.45], [9.49, 14.4, 2.95], [11.17, 10.9, 5.9], [5.46, 8.86, 3.63], [0.95, 7.46, 1.73], [7.94, 11.68, 4.99], [10.07, 10.72, 1.86]], "Si": [[12.56, 11.4, 7.66], [4.86, 9.71, 1.58], [13.54, 5.77, 11.86], [13.86, 8.43, 1.9], [5.01, 11.37, 8.68], [11.52, 0.29, 2.25], [1.47, 9.49, 2.62], [8.13, 9.89, 0.98], [10.83, 6.59, 3.59], [6.14, 12.88, 5.68], [12.46, 3.34, 10.52], [2.92, 13.86, 13.67], [1.55, 0.52, 5.32], [5.03, 0.46, 5.68], [0.11, 11.77, 12.95], [10.12, 12.92, 1.31], [1.83, 3.7, 6.63], [9.52, 12.36, 6.49], [3.06, 12.0, 10.78], [3.27, 3.26, 4.74], [13.66, 9.06, 13.29]], "Te": [[10.11, 6.09, 1.21], [0.82, 13.23, 4.53], [5.76, 1.09, 11.93], [5.15, 6.61, 11.0], [10.41, 6.05, 7.81], [14.5, 9.94, 7.32], [1.15, 9.48, 13.29], [10.66, 2.74, 8.81], [13.03, 1.19, 3.97], [0.64, 12.71, 10.62], [14.02, 1.38, 10.74], [2.73, 3.66, 8.98], [1.54, 3.1, 12.97], [8.9, 13.45, 14.16], [8.52, 8.85, 13.74], [4.57, 7.24, 7.11], [7.1, 1.99, 1.1], [7.39, 5.86, 1.66], [12.2, 14.35, 11.08], [8.85, 3.65, 5.0], [9.06, 7.95, 4.8], [2.18, 9.2, 5.01], [7.77, 4.44, 13.15], [2.92, 0.61, 11.82], [6.96, 3.83, 8.76], [14.97, 1.96, 6.74], [10.41, 14.71, 6.49], [11.2, 2.05, 0.5], [11.2, 11.02, 9.76], [0.6, 13.59, 14.62], [4.4, 7.93, 14.85], [3.66, 3.73, 14.71], [3.63, 5.31, 3.33], [0.43, 5.79, 13.5], [9.31, 7.17, 10.1], [7.16, 10.22, 9.34], [8.82, 1.94, 12.14], [11.43, 4.55, 4.92]]}}, "density": {"method": "The volume that VASP's r²SCAN+rVV10 gave after the learned potential's quench.", "known_error": "It was about 4% under the measured density in 32 chalcogenide glasses and films.", "g_per_cm3": 4.25}, "thermal_conductivity": {"method": "Calculated by the harmonic theory of Allen and Feldman, in r²SCAN+rVV10 without spin, by our plane-wave PAW DFT code. That relaxed the cell's atoms again at its volume, to 0.003 eV/Å, and found its force constants by perturbation theory, at 300 eV and Γ. They were interpolated to 4×4×4 wavevectors, with the long-ranged forces of the Born charges. A mode's diffusivity sums its couplings to the others by the heat flux, and we gave that sum's delta function a Gaussian's standard deviation of 0.39 meV, which is four spacings of the lower half of the modes. The modes have Bose–Einstein statistics, and the structure is frozen at every temperature. Anharmonicity, the long free paths of sound waves, any electrons' heat and a film's interfaces are left out.", "known_error": "It usually reads low, and it failed its check on changes. For about 35 chalcogenide glasses and films at room temperature, it gave a median of about 0.75 of the measured value, and 0.6 to 1.15 for eight in ten. Most bulk selenides read about 0.7, as did Ge₂Sb₂Te₅, the best-measured film, while one laboratory's films and two Te-rich glasses mostly read high. It followed the changes among bulk Ge–Ga–Se glasses, but among like tellurides it did worse than assuming none. Other temperatures are unchecked, and many such glasses soften or crystallise below 600 K.", "at_300_k_w_per_m_k": 0.112, "along_x_y_and_z_at_300_k_w_per_m_k": [0.134, 0.109, 0.0917], "by_temperature_w_per_m_k": {"100 K": 0.0999, "150 K": 0.106, "200 K": 0.109, "250 K": 0.11, "300 K": 0.112, "400 K": 0.113, "500 K": 0.113, "600 K": 0.114}}, "dielectric_response": {"method": "Perturbation theory in r²SCAN+rVV10 by our DFT code, on one shifted k-point, with the ions' part from the harmonic modes at Γ. One soft mode can dominate that part in a cell.", "known_error": "These weren't checked against measurements, and defect levels in a quenched cell's gap can inflate them. In 99 chalcogenide cells the electronic constant was a median 6% above that of a method in VASP, and the static one 9%. In this cell, the program warned that the k-points may be too few for this response.", "electronic_dielectric_constant": 7.52, "static_dielectric_constant": 10.6, "mean_born_charges_e": {"Ge": 1.83, "Se": -1.37, "Si": 2.22, "Te": -0.76}}, "run_times": ["r²SCAN+rVV10 relaxation, perturbation theory with a field and Allen–Feldman sums in our DFT code (100 atoms): 1,217 s on 16 vCPUs (AMD EPYC)."]}